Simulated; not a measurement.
{"formula": "MgZnSe2", "space_group": "Cm", "property": "self-trapping of a carrier as a small polaron", "of": {"carrier": "hole"}, "method": {"name": "r²SCAN+rVV10 supercell at one k-point, searched from several distortions in PBEsol, with the carrier's self-interaction avoided by taking its energy from an orbital of the distorted, neutral cell and its forces from a run with a twentieth of it, and corrected for the cell's size", "program": "VASP 6.6.1, with our DFT code for the permittivities, and pydefect 0.10.1 for the correction", "known_error": "In 34 cases in oxides and halides, of which only three were free holes, it agreed with measurement on whether a carrier traps itself."}, "notes": ["A starting distortion around a single atom was calculated for Se, and for no other element. A lower state may have been missed, since the starting structures covered three of the four sites of Se.", "Only a few of the crystal's bonds and sites were distorted, so a trap elsewhere isn't ruled out.", "The remaining notes are on the crystal's structure and ground state.", "The gap in r²SCAN+rVV10 is typically 20 to 30% too narrow, by our tests."], "caution": "Some of these results are doubtful; see the notes after them.", "structure": {"cell": {"a": 13.558, "b": 4.078, "c": 7.106, "beta": 99.82}, "sites": [["Mg", "2a", 0, 0, 0], ["Mg", "2a", 0.2461, 0, 0.7402], ["Zn", "2a", 0.4944, 0, 0.492], ["Zn", "2a", 0.7483, 0, 0.2495], ["Se", "2a", 0.1913, 0, 0.0683], ["Se", "2a", 0.4371, 0, 0.8005], ["Se", "2a", 0.6781, 0, 0.5452], ["Se", "2a", 0.932, 0, 0.3161]], "relaxed_in": "r²SCAN+rVV10", "starting_structure": "a calculated one from the Alexandria database"}, "values": {"trapping_energy_eV": 0.0}, "ground_state": {"method": "r²SCAN+rVV10", "program": "our DFT code", "energy_above_hull_meV_per_atom": 26, "magnetic_order": "none"}, "notes_on_the_results": {"notes": ["The supercell has 48 atoms, and its images lie 10.8 Å apart. In that cell, at one mean-value k-point, away from Γ, VASP relaxed five starting distortions with PBEsol, in which none bound the hole, and then the likeliest that hadn't stayed localised with r²SCAN+rVV10. In r²SCAN+rVV10, at that k-point, the undistorted cell's highest filled orbital is 85% on Se and 13% on Zn, counting only what lies within spheres about the atoms.", "No self-trapped hole was found. Held on a pair of Se that were 3.98 Å apart, it costs 0.3 eV more than a free one in PBEsol. From the likeliest other starting structure it spread too far to count as localised in both functionals, even when the forces that it exerts on the atoms were artificially increased. So the trapping energy is given as 0. A large polaron, wider than the cell, isn't ruled out.", "Another form of this crystal is 2 meV per atom lower, so this one may be unstable to a distortion that this supercell can't hold."]}, "run_times": {"this_property": ["Our DFT code, r²SCAN single point, 2 runs (8 atoms): 10 s (60 k-points) and 20 s (225 k-points) on 4 vCPUs (AMD EPYC).", "Our DFT code, r²SCAN single point with band energies, 2 runs (8 atoms, 60 k-points): 9 s (bands at 5 k-points) and 25 s (bands at 108 k-points) on 4 vCPUs (AMD EPYC).", "Our DFT code, r²SCAN DFPT Γ-point phonons, permittivity and Born charges with their ground state (8 atoms, 80 k-points, further k-points of its own for the field's response): 43 s on 16 vCPUs (AMD EPYC).", "pydefect, finite-size charge corrections, 2 runs: 2 to 3 s each on 4 vCPUs."]}}